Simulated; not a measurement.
{"formula": "Cs2CaZn2O4", "space_group": "C2/m", "property": "spin–orbit splittings at the band edges", "method": {"name": "r²SCAN with spin–orbit coupling", "program": "dft", "known_error": "In our tests on 11 semiconductors with no atom heavier than tellurium, r²SCAN's split-off energies were typically 5% under the measured ones (in Carrier and Wei, arXiv:cond-mat/0403409), while its gaps are usually too narrow, and its spin splittings have had only one test against measurement (Sakano et al., arXiv:1205.3005)."}, "notes": ["The bands, and so the gap, were made self-consistent with spin–orbit coupling, with no atom moved.", "The crystal has an inversion, which with time reversal keeps every level twofold, so no band's spins are split.", "The remaining notes are on the crystal's structure and ground state.", "The gap in r²SCAN is typically 20 to 30% too narrow, by our tests."], "structure": {"cell": {"a": 13.616, "b": 3.559, "c": 6.827, "beta": 107.58}, "sites": [["Cs", "4i", 0.1309, 0, 0.53], ["Ca", "2a", 0, 0, 0], ["Zn", "4i", 0.3292, 0, 0.027], ["O", "4i", 0.2001, 0, 0.1232], ["O", "4i", 0.468, 0, 0.2029]], "relaxed_in": "r²SCAN", "starting_structure": "a calculated one from the Alexandria database"}, "values": {"r²SCAN_gap_without_the_coupling_eV": 2.78, "r²SCAN_gap_with_the_coupling_eV": 2.77, "valence_top_at": "Γ", "conduction_bottom_at": "Γ", "valence_spin_splitting_meV": 0, "valence_spin_splitting_coefficient_α_eV_Å": 0, "conduction_spin_splitting_meV": 0, "conduction_spin_splitting_coefficient_α_eV_Å": 0}, "ground_state": {"method": "r²SCAN", "program": "dft", "energy_above_hull_meV_per_atom": 32, "magnetic_order": "none"}, "notes_on_the_results": {"notes": ["Without the coupling, neither edge is a threefold level that lies clear of the other bands, so no split-off energy is given."]}, "run_times": {"this_property": ["r²SCAN+SOC single point with band energies (9 atoms, 60 k-points, with a search for the band edges over many further k-points): 11 s on 16 vCPUs (Intel Xeon)."]}}